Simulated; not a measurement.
{"formula": "Tl2UPu2Se6", "space_group": "C2/m", "property": "magnetic ground state among collinear orders", "method": {"name": "r²SCAN+rVV10", "program": "dft", "known_error": "On compounds of Ce, Yb and the actinides in our tests, it told rightly whether a magnet has a net moment or is an antiferromagnet in 29 of 41, and gave moments to 30 of 43 that have no magnetic order."}, "notes": ["The moments are spins alone, and a site's is that within a sphere whose radius is about 0.4 of its atom's shortest bond.", "A label such as Se1 counts that element's sites, in the structure's order.", "A partly filled 5f shell has several states in r²SCAN, and a calculation can end in one that is up to 0.1 eV per atom above the lowest, with another gap and another ranking of the magnetic orders.", "The moments on uranium and plutonium are the spins alone, without the orbital moment, which opposes the spin and is usually as large or larger. The real moments on uranium and plutonium, and their order, may be quite different, or they may vanish. With five 5f electrons plutonium's real moment is about 1 μB at most, and with six it is zero, so a larger spin here doesn't mean a larger real moment."], "caution": "Some of these results are doubtful; see the notes after them.", "structure": {"cell": {"a": 7.317, "b": 12.669, "c": 7.983, "beta": 108.17}, "sites": [["Tl", "4g", 0, 0.1685, 0], ["U", "2c", 0, 0, 0.5], ["Pu", "4h", 0, 0.3325, 0.5], ["Se", "4i", 0.2536, 0, 0.2951], ["Se", "8j", 0.2324, 0.1639, 0.706]], "relaxed_in": "r²SCAN+rVV10", "starting_structure": "a calculated one from the Alexandria database"}, "values": {"magnetic_order": "ferromagnetic", "kind_of_order_is_decided_in_this_method": false, "net_moment_μB_per_formula_unit": 12.0, "magnetisation_T": 0.4, "site_moments_μB": {"U": 2.03, "Pu": 4.81, "Se1": -0.09, "Se2": -0.08}, "list_of_orders": [{"order": "spins opposed in half of the Pu–Pu pairs at 4.21 Å, half of the Pu–U pairs at 4.22 Å, none at 4.25 Å and half of the Pu–Pu pairs at 7.95 Å", "energy_meV_per_magnetic_atom": -51}, {"order": "spins opposed in none of the Pu–Pu pairs at 4.21 Å, none of the Pu–U pairs at 4.22 Å, none at 4.25 Å and all of the Pu–Pu pairs at 7.95 Å", "energy_meV_per_magnetic_atom": -50}, {"order": "spins opposed in half of the Pu–Pu pairs at 4.21 Å, half of the Pu–U pairs at 4.22 Å, all at 4.25 Å and half of the Pu–Pu pairs at 7.95 Å", "energy_meV_per_magnetic_atom": -47}, {"order": "spins opposed in all of the Pu–Pu pairs at 4.21 Å, all of the Pu–U pairs at 4.22 Å, none at 4.25 Å and none of the Pu–Pu pairs at 7.95 Å", "energy_meV_per_magnetic_atom": -46}, {"order": "parallel spins", "energy_meV_per_magnetic_atom": 0}]}, "ground_state": {"method": "r²SCAN+rVV10", "program": "dft", "energy_above_hull_meV_per_atom": 30}, "notes_on_the_results": {"notes": ["By their coarse meshes of k-points, the list's energies can be several meV off.", "The magnetic order is undecided, since the runs disagree on how the lowest states rank. One of them has opposed spins and no net moment, and the values are for another.", "This is the lowest state found from 12 collinear starts. The list's distances and energies, per U or Pu atom, are from rougher runs with fewer k-points, on the structure relaxed from parallel spins. With the two compared states relaxed and with the full k-points, the best other state (spins opposed in half of the Pu–Pu pairs at 4.21 Å, half of Pu–U at 4.22 Å, half at 4.25 Å and half of Pu–Pu at 7.95 Å) lies 14.9 meV per U or Pu atom higher. The list leaves out further states, from −47 up.", "Started afresh as the opposed orders were, parallel spins lie at −67 meV per U or Pu atom too, with another filling of the orbitals. So the differences from parallel spins in the list aren't couplings of the spins, and the order is in doubt.", "r²SCAN puts the filled 5f levels of uranium and plutonium too high and the empty ones too low, so the real gap may be much wider than r²SCAN's. The ground state leaves out spin–orbit coupling, which may narrow or close its gap.", "Its bands and formation energy have no values with spin–orbit coupling, since the further runs for that didn't find the crystal's gap again, even without the coupling.", "The sizes of their spin moments in μB with the coupling, and in brackets without it, are: U 1.89 (2.08), Pu 4.62 (4.77), net 11.58 (12.00) per formula unit."]}}